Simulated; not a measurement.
{"formula": "C4H4MnN8O2", "space_group": "P2_1/c", "property": "relaxed structure and formation energy", "method": {"name": "r²SCAN+rVV10", "program": "dft", "known_error": "On molecular and organic crystals with hydrogen in our tests, none with a Hubbard U, it put 14 formation energies 0.1 eV per atom below their measured enthalpies, and made volumes 5% too small, on average. Its competing phases and elements may have used one too. Put on one zero, their energies agreed within 0.13 meV per atom in nine of ten, but about one magnetic run in fifty ended in another state."}, "notes": ["The hull is built from a list of measured and predicted phases of these elements, in the same method. Most of those were relaxed by a learned potential and then loosely by DFT, which in a few left the potential's cell as it was.", "In our tests the cohesive energies of 22 transition metals missed by 0.4 eV per atom on average, and a compound carries its elements' errors in proportion.", "The formation energy leaves out zero-point energy, which matters with so much hydrogen.", "An organic compound can lie far above the hull and still keep, since its bonds change only over high barriers.", "The groups are judged by their atoms' distances, and leave out bonds to metals.", "A label such as C1 counts that element's sites, in the structure's order.", "The formation energy is relative to antiferromagnetic δ-Mn (lower in r²SCAN+rVV10 than its usual form), graphite, O₂ molecules, N₂ molecules and H₂ molecules.", "Our list of phases has no other structure of this formula, so none was compared.", "r²SCAN makes azides too stable beside N₂. In our tests without dispersion, 11 metal azides all came out below their measured formation enthalpies (Gray and Waddington, 1956, Proc. R. Soc. Lond. A 235, 106), by 0.5 to 1.1 eV for each N₃ group. So an azide can seem stable though the real one would release energy by giving off N₂.", "Its gap is called direct or indirect in the zone of the magnetic cell, which is twice as large as the crystal's primitive cell and folds its bands.", "Without a U, the gap in r²SCAN+rVV10 of a compound with moments on an open d shell can be several times too narrow.", "r²SCAN+rVV10 can choose the wrong magnetic order, or give one to a crystal that really has none."], "structure": {"cell": {"a": 6.268, "b": 9.947, "c": 6.425, "beta": 99.32}, "sites": [["Mn", "2a", 0, 0, 0], ["C", "4e", 0.372, 0.1101, 0.495], ["C", "4e", 0.4761, 0.0618, 0.6832], ["O", "4e", 0.2935, 0.0936, 0.1333], ["N", "4e", 0.0165, 0.6409, 0.7519], ["N", "4e", 0.097, 0.7463, 0.7926], ["N", "4e", 0.1748, 0.6482, 0.3376], ["N", "4e", 0.3961, 0.0484, 0.3125], ["H", "4e", 0.2685, 0.1973, 0.4837], ["H", "4e", 0.4606, 0.1047, 0.8346]], "relaxed_in": "r²SCAN+rVV10", "before_relaxation": {"source": "a measured one from the Crystallography Open Database", "space_group": "P2_1/c", "cell": {"a": 6.422, "b": 10.099, "c": 6.501, "beta": 99.62}, "sites": [["Mn", "2a", 0, 0, 0], ["C", "4e", 0.3746, 0.1072, 0.4963], ["C", "4e", 0.4764, 0.0588, 0.6816], ["O", "4e", 0.297, 0.0954, 0.1367], ["N", "4e", 0.0207, 0.6419, 0.7536], ["N", "4e", 0.0974, 0.7465, 0.7924], ["N", "4e", 0.1731, 0.6496, 0.3352], ["N", "4e", 0.3974, 0.0489, 0.3157], ["H", "4e", 0.294, 0.176, 0.484], ["H", "4e", 0.475, 0.096, 0.816]]}}, "values": {"formation_energy_eV_per_atom": 0.044, "energy_above_hull_meV_per_atom": 520, "cohesive_energy_eV_per_atom": 4.57, "band_gap_eV": 1.1, "gap_is_direct": false, "least_direct_gap_eV": 1.19, "density_g_per_cm3": 2.11, "volume_Å3_per_atom": 10.4, "magnetic_order": "antiferromagnetic", "kind_of_order_is_decided_in_this_method": true, "net_moment_μB_per_formula_unit": 0.0, "covalent_groups_of_non_metals_per_formula_unit": {"C4H4N2O2": 1, "N3": 2}, "dimensions_of_bonding": 3, "is_polar": false, "nearest_neighbours_Å": {"C–H": 1.08, "N–N": 1.17, "O–N": 1.3, "Mn–O": 2.12}, "neighbours": {"Mn": "2 O at 2.12 Å and 4 N (2 at 2.13 and 2 at 2.20 Å) [MnO₂N₄ octahedron; 4 more N at 2.96 to 2.97 Å]", "C1 and C2": "1 H at 1.08 Å, 1 N at 1.35 Å and 1 C at 1.36 Å (N–C–C 120°)", "O": "1 N at 1.30 Å and 1 Mn at 2.12 Å (N–O–Mn 119°)", "N1 and N3": "1 N at 1.17 to 1.18 Å and 1 Mn at 2.13 to 2.20 Å (N–N–Mn 120 to 136°)", "N2": "2 N at 1.17 and 1.18 Å (178° apart)", "N4": "1 O at 1.30 Å and 2 C at 1.35 Å", "H1 and H2": "1 C at 1.08 Å"}, "lowest_mixture_of_other_formulas": [{"formula": "N2", "space_group": "P4_2/mnm", "share_of_atoms": 0.281, "formation_energy_eV_per_atom": -0.047, "structure_is_from": "the Materials Project"}, {"formula": "C3H6N6", "space_group": "P2_1/c", "share_of_atoms": 0.263, "formation_energy_eV_per_atom": -0.23}, {"formula": "NH4CH2O2N", "space_group": "Ibam", "share_of_atoms": 0.193, "formation_energy_eV_per_atom": -0.731, "structure_is_from": "the Materials Project"}, {"formula": "C", "share_of_atoms": 0.14}, {"formula": "Mn3O4", "space_group": "I4_1/amd", "share_of_atoms": 0.123, "formation_energy_eV_per_atom": -2.125}], "energy_above_that_mixture_meV_per_atom": 520}, "measured": ["Measured at an unlisted temperature: a = 6.422 Å, b = 10.099 Å, c = 6.501 Å and β = 99.62° (Ma et al., Chemistry of Materials, 2001; COD 4000047). The relaxed volume is 4.9% smaller. In the measured cell, the relaxed fractional coordinates put every atom but H within 0.04 Å of its measured place, and every H within 0.27 Å. A measured place of H is often rough, above all where it was found with X-rays, which hardly see H and put it too near the atom that it is bonded to.", "Measured: volume 10.94 Å³/atom (293 K, diffraction)."], "notes_on_the_results": {"notes": ["DFT reaches this structure both by itself and after a learned potential has taken the relaxation's first steps. No distortion of lower symmetry was looked for, except any that an order of spins or orbitals brings, so the crystal may be unstable against one.", "The relaxed crystal is itself among the listed phases, and the Materials Project or the COD lists a sample in its space group."]}, "run_times": {"relaxation_and_ground_state": ["The learned potential PET-OMat, first guess at the structure, which DFT may not use (38 atoms): 15 s on 4 vCPUs (Intel Xeon).", "r²SCAN+rVV10 single point, 20 runs (spin-polarised): from 11 s (38 atoms, 24 k-points) to 47 s (76 atoms, 60 k-points) on 16 vCPUs (AMD EPYC), summing to 7.2 min.", "r²SCAN+rVV10 relaxation, 5 runs (spin-polarised): from 18 s (38 atoms, 63 k-points, 2 steps) to 1.8 min (76 atoms, 16 k-points, 12 steps) on 16 vCPUs (AMD EPYC), summing to 4.0 min.", "r²SCAN+rVV10 single point with band energies, 3 runs (76 atoms, 60 k-points, spin-polarised): from 77 s (bands at 10 k-points) to 1.7 min (bands at 58 k-points) on 16 vCPUs (AMD EPYC), summing to 4.4 min.", "Together these used 4.2 vCPU-hours."]}}